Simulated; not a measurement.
{"formula": "La2MgAl3", "space_group": "P6_3/mmc", "property": "Bader charges", "method": {"name": "r²SCAN, with Bader's analysis of the density", "program": "our DFT code", "known_error": "In our tests on over 100 crystals, our DFT code's and VASP's mean charges of an element differed by 0.01 e in the median, and by about 0.3 e at most, in perchlorates, where our DFT code's match a calculation with all the electrons."}, "notes": ["A Bader charge is not an oxidation state: in a salt it's usually smaller, and in an alloy it also counts how the atoms share the space.", "Our own script averages the atoms' charges, and gives any maximum of the density on a bond between two like atoms of a non-metal or metalloid to those atoms.", "Electrons between the atoms, as in an electride, count as an atom's unless the density has a maximum there."], "values": {"mean_charges_e": {"La": 1.03, "Mg": 1.35, "Al": -1.14}, "mean_basin_volumes_Å3": {"La": 24.9, "Mg": 8.0, "Al": 27.9}}, "structure": {"cell": {"a": 5.935, "c": 9.286}, "sites": [["La", "4f", "1/3", "2/3", 0.0789], ["Mg", "2a", 0, 0, 0], ["Al", "6h", 0.8246, 0.6492, 0.25]], "relaxed_in": "r²SCAN", "starting_structure": "a calculated one from the Alexandria database"}, "ground_state": {"method": "r²SCAN", "program": "our DFT code", "energy_above_hull_meV_per_atom": 0, "magnetic_order": "none"}, "run_times": {"this_property": ["Our DFT code, r²SCAN single point with Bader charges (12 atoms, 486 k-points): 27 s on 4 vCPUs (AMD EPYC)."]}}